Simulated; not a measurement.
{"formula": "ZnS", "space_group": "F-43m", "property": "relaxed structure and ground state", "method": {"name": "optB88-vdW", "program": "VASP 6.6.1", "in_general": "The crystal is relaxed with density functional theory in VASP, a plane-wave PAW code, using optB88-vdW, a nonlocal van der Waals functional, with spin. DFT starts from a learned potential's guess (PET-MAD or PET-OMat) where that lies near the starting structure, and from the starting structure too where the guess goes far. A few collinear magnetic orders are tried wherever a moment survives, and the relaxation keeps the starting symmetry unless such an order lowers it. All this is at 0 K, for perfectly ordered crystals, without zero-point energy, spin–orbit coupling or a Hubbard U. VASP gives the energies, forces and stresses, and our own optimiser moves the atoms and the cell, with the stress corrected for the finite cutoff."}, "structure": {"cell": {"a": 5.433}, "sites": [["Zn", "4a", 0, 0, 0], ["S", "4c", 0.25, 0.25, 0.25]], "relaxed_in": "optB88-vdW", "starting_structure": "a measured one from the Crystallography Open Database", "before_relaxation": {"space_group": "F-43m", "cell": {"a": 5.409}, "sites": [["Zn", "4a", 0, 0, 0], ["S", "4c", 0.25, 0.25, 0.25]]}}, "values": {"volume_Å3_per_atom": 20.05, "density_g_per_cm3": 4.04, "formation_energy_eV_per_atom": -0.89, "band_gap_eV": 1.96, "least_direct_gap_eV": 1.96, "magnetic_order": "none"}, "measured": ["Measured at an unlisted temperature: a = 5.409 Å (Skinner, American Mineralogist 46, 1399, 1961; COD 9000107). The relaxed volume is 1.3% larger."], "notes_on_the_results": {"notes": ["Relaxed ZnS: space group F-43m, 2 atoms in the primitive cell, 20.05 Å³ per atom, 4.04 g/cm³", "Neighbours: Zn has 4 S at 2.35 Å [ZnS₄ tetrahedron]. S has 4 Zn at 2.35 Å. The shortest Zn–Zn distance is 3.84 Å.", "Formation energy: −0.890 eV per atom, from hcp Zn (space group P6_3/mmc) and orthorhombic S₈ (space group Fddd).", "Magnetism: no moments survive from a start with parallel spins.", "Band gap (optB88-vdW): 1.96 eV, direct, at Γ."]}, "run_times": {"this_calculation": ["VASP, optB88-vdW single point, 2 runs (2 atoms): 7 s (5×5×5 k-mesh, spin-polarised, light settings) and 11 s (8×8×8 k-mesh) on 16 vCPUs (AMD EPYC).", "The learned potential PET-OMat, finite-difference Hessian to precondition DFT's relaxation (2 atoms): 14 s on 4 vCPUs (AMD EPYC).", "VASP, optB88-vdW relaxation (2 atoms, 5×5×5 k-mesh, 3 steps): 19 s on 16 vCPUs (AMD EPYC).", "VASP, optB88-vdW single point with band energies (2 atoms, 6×6×6 k-mesh, bands at 70 k-points): 21 s on 16 vCPUs (AMD EPYC).", "Together these used 16 vCPU-minutes."]}}